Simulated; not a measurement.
{"formula": "RbTlPb2F6", "space_group": "Amm2", "property": "effective masses", "method": {"name": "r²SCAN without spin–orbit coupling or phonons, as the bare bands' conductivity masses, averaged over each edge's carriers at 300 K", "program": "The DFT code and BoltzTraP2 26.3.1", "known_error": "Without spin–orbit coupling, masses in compounds of Tl, Pb, Bi, Po or At can be far off, and in our tests on two lead chalcogenides were about four times the measured ones or more."}, "notes": ["A carrier's mass is the harmonic mean over directions.", "The distance to the next band is the least at one k-point, among the states within 0.1 eV of the edge.", "Spin–orbit coupling on its heavy atoms can change the masses markedly.", "Coordinates of k are in the reciprocal axes of the conventional cell.", "The remaining notes are on the crystal's structure and ground state.", "Without spin–orbit coupling, the gap in r²SCAN of a halide of Tl or Pb is typically about 10% too narrow.", "With spin–orbit coupling a gap in r²SCAN is usually too narrow, so it needn't be nearer the real one than the gap without."], "structure": {"cell": {"a": 4.667, "b": 8.992, "c": 9.848}, "sites": [["Rb", "2a", 0, 0, 0], ["Tl", "2a", 0, 0, 0.4361], ["Pb", "4e", 0.5, 0.2374, 0.7175], ["F", "2b", 0.5, 0, 0.1771], ["F", "2b", 0.5, 0, 0.8361], ["F", "4d", 0, 0.2044, 0.2457], ["F", "4e", 0.5, 0.1903, 0.4344]], "relaxed_in": "r²SCAN", "starting_structure": "a calculated one, made by putting other elements into a structure from the Materials Project or the Crystallography Open Database and relaxing it with the learned potential PET-OMat"}, "values": {"electron_mass_mₑ": 0.75, "electron_masses_by_direction_mₑ": {"along a": 0.51, "along c": 0.84, "along b": 1.1}, "electron_density_of_states_mass_mₑ": 0.76, "effective_density_of_conduction_states_at_300_K_per_cm3": 1.7e+19, "conduction_bottom_at": "zone-boundary point k = (0.5, 0, 1)", "distance_to_the_next_conduction_band_eV": 0.49, "hole_mass_mₑ": 1.1, "hole_masses_by_direction_mₑ": {"along c": 0.93, "along b": 0.99, "along a": 1.4}, "hole_density_of_states_mass_mₑ": 1.1, "effective_density_of_valence_states_at_300_K_per_cm3": 2.7e+19, "valence_top_at": "zone-boundary point k = (0.5, 0, 0)", "distance_to_the_next_valence_band_eV": 0.92}, "ground_state": {"method": "r²SCAN", "program": "dft", "energy_above_hull_meV_per_atom": 33, "magnetic_order": "none"}, "run_times": {"this_property": ["r²SCAN single point with band energies (10 atoms, 48 k-points, bands at 52 k-points): 19 s on 4 vCPUs (Intel Xeon).", "r²SCAN single point with band energies, 4 runs (10 atoms, 48 k-points): from 6 s (bands at 211 k-points) to 21 s (bands at 320 k-points) on 16 vCPUs, summing to 47 s.", "BoltzTraP2, band interpolation and Boltzmann transport (10 atoms, 2 bands, 476 irreducible k-points): 3 s on 4 vCPUs (AMD EPYC).", "Together these used 14 vCPU-minutes."]}}